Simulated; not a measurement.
{"fragment": "Ru(tmm)", "formula": "RuC4H6", "covered_by": "O*, 12 in the cell, or 11.8 a nm²", "abbreviations": {"tmm": "trimethylenemethane, C4H6"}, "face": "Ru(0001)", "about": "Part of a network of reactions for the thermal atomic layer deposition of Ru on itself. The slab was cut from the crystal at rev-vdW-DF2's lattice (a = 2.711, c = 4.276 Å), and is 6.4 Å thick, with its lowest 50% of atoms held. In rev-vdW-DF2's tests of this slab with Cl, CO and an adatom, a finer k-mesh than the energies' moved an energy of adsorption by up to 0.01 eV (0.5%), a wider cell (where the site was the same) by 0.01 eV (0.6%), and more held layers by 0.07 eV (3.3%), where the percentages are of those energies' mean size.", "method": "Plane-wave PAW DFT in our DFT code. rev-vdW-DF2 made the structures and vibrations, from starts that learned potentials proposed, and r²SCAN+rVV10, optB88-vdW and RPBE are single points on those structures. optB88-vdW is close kin to rev-vdW-DF2, so their agreement shows little. RPBE has no dispersion, so it binds large fragments too weakly, to the slab and to each other. A star marks what is adsorbed. Energies are electronic, with no zero-point energy unless they say so. PET-MAD ran with D3 dispersion. The slab is Ru64, with its lowest 32 atoms held, in a cell of 1.02 nm² by 25 Å, with a dipole correction. Its k-mesh is 2×2 shifted for structures and 3×3 shifted for energies, which are extrapolated from a Gaussian smearing of 0.2 eV. Each energy had a search for lower electronic states. rev-vdW-DF2's also tested for a magnet, and the other methods have spin only where it found one. In a bond or a structure the slab's atoms are marked (s) and the layer's (l), and z is from the slab's highest atom under the layer alone. Atoms count as bonded within 1.22 times the sum of their covalent radii plus 0.1 Å, and hollows of different stacking aren't told apart. Wavenumbers are with the slab held still, so by the reduced mass the stretch of a bond to one of its atoms is too low, by up to about half where that atom is much the lighter. The layer is held still too, so the stretch of a heavy atom's bond to one of its light atoms can be several times too low. The layer's copies are spectators, and whatever the equation names is added to them. Every structure has that same count, which stay whole on the slab but are arranged anew, and its energy is taken against the layer alone, as its own search arranged it, which needn't be the lowest way. What is added can squeeze the spectators into the rest of a small cell, which can cost more than on a wide face at this coverage. Only a metal atom that is added, bare or in a complex, may bond to spectators, and not if one of its ligands is their like. Any other bond to one counts as another species, and so as another step. Whether such a layer would form, or last at a process's temperature, isn't tested here.", "the_layer_alone_in_rev-vdW-DF2": {"copies_by_their_bonds": {"O to 3 Ru": 12}}, "known_errors": ["Against 9 binding energies of H, O and small molecules on Ru, Rh and Ir, derived from measurements, the mean absolute error was 0.33 eV (29% of the mean size) in rev-vdW-DF2, 0.49 (43%) in r²SCAN+rVV10, 0.33 (29%) in optB88-vdW and 0.29 (25%) in RPBE. In rev-vdW-DF2, all of them were too strong. RPBE's error is mostly that of NH₃ and two alkanes, which it binds too weakly or not at all. In rev-vdW-DF2, 7 differences between them of over 0.2 eV (0.61 on average) were 25% off, and 100% had the right sign. So rev-vdW-DF2 missed our pass mark (0.2 eV and 25%, with differences under 50% off and 85% right in sign). Trends between faces are barely tested. No measured case had a halogen, a precursor or a large ligand, or was on Mo or a compound.", "In all 26 whole reactions that were checked against tabulated enthalpies (of metal halides, carbonyls and RuO₄), all four methods put the way from the gaseous precursor to the film too far uphill, by a mean 1.6 to 1.9 eV a molecule (47% to 57% of the mean size). Their spread doesn't show this error, and how it's shared among the steps is unknown.", "That check is of clean faces. Among spectators only two values were checked, water's binding among O on Ru and CO's barrier to burning among O on Rh (with 0.44 of a layer, against the measured 0.5), and the mean absolute error was 0.18 eV (20% of the mean size) in rev-vdW-DF2, 0.33 (37%) in r²SCAN+rVV10, 0.18 (21%) in optB88-vdW and 0.27 (30%) in RPBE. These are too few for a pass.", "A lower arrangement may exist. A fragment that is no step's reactant has seldom had such a start.", "Of 161 random states and tops on covered faces, a search twice as long from another seed found one lower by over 0.1 eV for 29 (18%), by 1.12 eV at most, and only a higher one for 25. It found one for 1 of the 2 that had none.", "In 14 random cases with no spin in the narrower cells, VASP's r²SCAN+rVV10 gave the saddles' heights over their two ends within 0.008 eV of this program's on average (1.0% of their mean size), and 0.04 eV at worst."], "search": "The learned potential PET-MAD relaxed 72 starts, and then 32 changes to the lowest. Some were set aside, as a spectator rose out of contact with the slab (2 starts). Another learned potential relaxed the lowest again. DFT relaxed 5 of the proposed structures.", "reaction": "Ru(solid) + 4 CH4(g) → Ru(tmm)* + 5 H2(g)", "its_energy_eV": {"covered": {"rev-vdW-DF2": 5.04, "r²SCAN+rVV10": 5.3, "optB88-vdW": 4.89, "RPBE": 6.31, "range": "1.42 eV, 26% of their mean size (0.41 eV without RPBE)", "signs": "agree"}, "clean": {"rev-vdW-DF2": 3.75, "r²SCAN+rVV10": 3.92, "optB88-vdW": 3.86, "RPBE": 5.45}}, "rise_from_the_clean_face_eV": {"rev-vdW-DF2": 1.29, "r²SCAN+rVV10": 1.38, "optB88-vdW": 1.03, "RPBE": 0.86, "range": "0.52 eV, 46% of their mean size (0.35 eV without RPBE)", "signs": "agree"}, "in_rev-vdW-DF2": {"bonded": "Ru to 4 Ru; Ru to a spectator's O", "bonded_on_the_clean_face": "Ru to 4 Ru; C to 1 Ru; C to 3 Ru; C to 2 Ru", "bonds_to_the_slab_Å": {"Ru1–Ru(s)": [2.54, 2.63, 2.99, 3.07]}, "own_bonds_Å": {"Ru1–C2": 2.23, "Ru1–C5": 2.06, "C2–C5": 1.43, "Ru1–C6": 2.17, "C5–C6": 1.44, "Ru1–C9": 2.16, "C5–C9": 1.44}, "bader_charge_e": 0.63, "bader_charges_e": {"Ru1": 0.63, "C2": -0.13, "C5": -0.06, "C6": -0.12, "C9": -0.11}, "work_function_eV": {"the_layer_alone": 6.48, "with_it": 5.2}, "wavenumbers_cm-1": "65 96 100 129 148 191 328 355 379 424 439 730 736 748 770 896 919 929 933 984 1008 1017 1328 1333 1437 1443 1455 3034 3037 3042 3127 3134 3139", "to_the_nearest_spectators_Å": ["Ru1–O(l) 2.00", "H3–O(l) 2.47", "H4–O(l) 2.77"], "structure_Å": "Ru1 0.00 0.00 2.03; C2 -1.38 1.42 3.05; H3 -1.00 2.45 3.03; H4 -2.42 1.28 2.77; C5 -0.75 0.45 3.89; C6 0.68 0.63 3.99; H7 1.29 -0.16 4.44; H8 1.10 1.63 4.00; C9 -1.16 -0.91 3.62; H10 -2.19 -1.11 3.33; H11 -0.60 -1.74 4.05; Ru(s) -1.88 -1.20 0.04; Ru(s) 0.72 -1.28 -0.15; Ru(s) -0.65 1.13 -0.16; Ru(s) 2.01 1.09 -0.01; O(l) 1.81 -0.46 1.34; O(l) -0.63 4.09 1.23; O(l) -4.62 1.87 1.19"}, "notes": ["Ru(tmm)* is bound differently on the clean face (Ru to 4 Ru; C to 1 Ru; C to 3 Ru; C to 2 Ru), so the two faces' values are of unlike states."], "run_times": ["a search for a fragment's layers with the learned potential PET-MAD (82 atoms): 707 s on 16 vCPUs (AMD EPYC).", "anneals by molecular dynamics, and relaxations with a learned potential, and not DFT (76 atoms): 113 s on one shared H100.", "relaxations with a learned potential, and not DFT, 2 runs (76 to 87 atoms): 1 to 2 s each on one shared H100.", "rev-vdW-DF2 relaxation of a slab in our DFT code, 9 runs (76 to 87 atoms): 34 to 327 s each on 16 vCPUs (AMD EPYC, Intel Xeon).", "rev-vdW-DF2 single point on a slab in our DFT code, with a search for lower electronic states, 5 runs (76 to 87 atoms): 18 to 316 s each on 16 vCPUs (AMD EPYC).", "a search for a fragment's poses with the learned potential PET-MAD (75 atoms): 240 s on 16 vCPUs (AMD EPYC).", "a search for a fragment's poses among spectators with the learned potential PET-MAD (87 atoms): 359 s on 16 vCPUs (AMD EPYC).", "r²SCAN+rVV10 single point on a slab in our DFT code, with a search for lower electronic states, 2 runs (76 to 87 atoms): 155 to 267 s each on 16 vCPUs (AMD EPYC, Intel Xeon).", "optB88-vdW single point on a slab in our DFT code, with a search for lower electronic states, 2 runs (76 to 87 atoms): 57 to 117 s each on 16 vCPUs (AMD EPYC, Intel Xeon).", "RPBE single point on a slab in our DFT code, with a search for lower electronic states, 2 runs (76 to 87 atoms): 37 to 69 s each on 16 vCPUs (AMD EPYC).", "rev-vdW-DF2 force constants of an adsorbate by finite differences in our DFT code, 2 runs (87 atoms): 608 to 902 s each on 16 vCPUs (AMD EPYC)."]}